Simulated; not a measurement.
{"formula": "Zr2Ni2Cu", "space_group": "Immm", "property": "Bader charges", "method": {"name": "r²SCAN, with Bader's analysis of the density", "program": "our DFT code", "known_error": "In our tests on over 100 crystals, our DFT code's and VASP's mean charges of an element differed by 0.01 e in the median, and by about 0.3 e at most, in perchlorates, where our DFT code's match a calculation with all the electrons."}, "notes": ["A Bader charge is not an oxidation state: in a salt it's usually smaller, and in an alloy it also counts how the atoms share the space.", "Our own script averages the atoms' charges, and gives any maximum of the density on a bond between two like atoms of a non-metal or metalloid to those atoms.", "Electrons between the atoms, as in an electride, count as an atom's unless the density has a maximum there."], "structure": {"cell": {"a": 4.028, "b": 5.099, "c": 7.516}, "sites": [["Zr", "4i", 0, 0, 0.2975], ["Ni", "4g", 0, 0.268, 0], ["Cu", "2b", 0, 0.5, 0.5]], "relaxed_in": "r²SCAN", "starting_structure": "a calculated one from the Alexandria database"}, "values": {"mean_charges_e": {"Zr": 1.42, "Ni": -1.14, "Cu": -0.57}, "mean_basin_volumes_Å3": {"Zr": 14.8, "Ni": 16.2, "Cu": 15.2}}, "ground_state": {"method": "r²SCAN", "program": "our DFT code", "energy_above_hull_meV_per_atom": 40, "magnetic_order": "none"}, "run_times": {"this_property": ["Our DFT code, r²SCAN single point with Bader charges (5 atoms, 1,152 k-points): 36 s on 4 vCPUs (Intel Xeon)."]}}